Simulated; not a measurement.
{"material": "amorphous SiO₂/largely crystalline HfO₂ with an oxide layer of 75% Gd and 25% Ba", "family": "dipole layers between amorphous silica and largely crystalline hafnia", "design": {"dopant": "Ba", "codopant": "Gd", "share": 75}, "added_cations_1e14_per_cm2": {"Ba": 1.81, "Gd": 5.44}, "method": "Learned potentials made this structure. NEP89 quenched the two films, and PET-MAD relaxed them, and then, with every mass set to 25 u, melted the middle of the stack at 5000 K, held it at 3200 K for 4.5 ps, cooled it to 1400 K in 9 ps and then to 100 K, and relaxed it. r²SCAN in VASP at 420 eV (PAW, Γ point, dipole correction) then relaxed it for up to 12 steps, towards 0.12 eV/Å. Atoms tagged 0 stayed where the potentials put them, and those tagged 2 moved as one body. A threshold shift is the vacuum step of a blank, which is the same stack with a layer of HfO₂, less this stack's. The learned potential is poor for open 4f shells, so it melted Y in place of Gd, and only the DFT relaxation tells the two apart. There Gd is trivalent, with its 4f electrons held in the core, so their levels are left out of the gap. Our DFT code has no PAW file of Eu, Gd or Yb with 4f in the core, so VASP calculated these cells. The undoped ones are our DFT code's.", "check_against_measurements": "This method missed its check: for six elements, differences between mean shifts were 0.32 V off, where 0.25 was allowed and predicting no change gives 0.44. That supports a large change's direction, and not its size. The other quantities are unchecked. No measured shift was compared for Ba. Measured with Gd alone, in other stacks: about −0.35 V from a cap of unknown dose, though +0.11 V without the gate's silicon overlayer (Caraveo-Frescas et al., Applied Physics Letters, 2012).", "limits": "There is no silicon channel, gate metal or fixed charge, and the layer was put at the interface by hand. The potentials have no explicit long-range electrostatics. PET-MAD's energies favour large dipoles more than r²SCAN's do, so it probably exaggerates differences between layers. The slab's free faces can set its gap. The melt's height is fixed by an assumed volume for each oxide, which the added thickness mostly repeats.", "note": "This is one small glass. Its step scatters from glass to glass by 0.6 to 1.2 V, depending on the layer, so only the mean of many is a prediction. A state's shares are of its weight inside VASP's PAW spheres, and another division would give other shares.", "zero_of_the_shifts": "The blank only adds HfO₂ to HfO₂, which should shift nothing, yet its vacuum step lies 0.26 ± 0.05 V from that of the stack with no layer, for an unknown cause. So the zero of these shifts is unsure by about that much, and those from the blank were mostly more negative than the measured ones.", "threshold_shift_of_all_cells_V": {"mean": -0.857, "standard_error": 0.074, "cells": 128, "mean_from_the_stack_with_no_layer": -0.592}, "r2SCAN": {"vacuum_step_hafnia_less_silica_eV": 0.45, "slab_gap_eV": 3.743, "highest_filled_state_shares": {"O": 0.94, "Si": 0.0, "Hf": 0.06, "Ba": 0.0, "Gd": 0.0}, "lowest_empty_state_shares": {"O": 0.53, "Si": 0.29, "Hf": 0.04, "Ba": 0.01, "Gd": 0.14}, "threshold_shift_V": -1.943, "largest_force_left_eV_per_angstrom": 0.339, "dopants": {"Ba": {"effective_coordination_number": 5.02, "oxygen_bond_angstrom": 2.715, "share_of_its_oxygens_on_Si": 0.3, "share_of_its_oxygens_on_Hf": 0.7}, "Gd": {"effective_coordination_number": 4.88, "oxygen_bond_angstrom": 2.26, "share_of_its_oxygens_on_Si": 0.23, "share_of_its_oxygens_on_Hf": 0.73}}, "Si_O_Si_bridges": 45, "oxygens_on_one_Si": 6, "O_O_bonds": 0}, "HSE06_on_that_structure": {"slab_gap_eV": 4.727}, "structure_from_the_learned_potentials": {"cell_angstrom": [10.5, 10.5, 29.0], "elements": "O Si Si O O Si Si O O Si O O Si O O O O O Si O O O O O O O O O Si O O Si O O O Si Si O O O Si O O O Si O O Si O O Si Si Si O Si O O O O Si O O Si Si Si O Si Si O O O O Hf Hf O Hf Hf O O O Hf Hf O O O O O O O O O O Hf O O O Hf Hf Hf O O O O O O Hf O Hf O O O O O O O O O Hf Hf Hf O O O Hf O O O Hf O O Hf Hf Hf O O Hf O O Hf O O Hf O Hf O O Ba Gd O O O O Ba O Gd O Gd O Gd Gd Gd O O", "tags": "1000101111101001001100001010101011101111000010000101110001101010001001101211121122121222121222211212211122211212112222212111111212112122221111221111111111111111111", "positions_angstrom": [[10.3, 0.055, 9.874], [2.773, 7.508, 5.919], [5.548, 6.995, 6.723], [3.584, 1.217, 7.664], [2.589, 0.454, 10.09], [3.217, 6.475, 8.43], [9.795, 4.937, 10.39], [3.486, 1.471, 12.298], [5.052, 0.48, 9.8], [6.309, 10.26, 10.508], [8.372, 2.347, 9.253], [2.497, 7.604, 7.519], [2.909, 0.139, 11.703], [8.548, 8.969, 5.761], [0.393, 4.509, 6.498], [9.905, 8.784, 11.891], [6.854, 7.806, 7.235], [10.115, 5.268, 8.861], [3.752, 1.206, 9.238], [5.851, 8.768, 10.915], [9.142, 8.653, 8.332], [6.147, 5.694, 5.962], [2.276, 0.732, 5.532], [8.913, 0.657, 7.298], [0.131, 3.698, 10.913], [10.33, 0.14, 5.154], [1.322, 10.449, 12.176], [8.212, 4.478, 7.205], [10.315, 10.294, 11.48], [4.796, 1.503, 5.382], [8.164, 4.712, 10.444], [2.027, 4.667, 6.452], [2.923, 6.673, 10.006], [9.407, 0.794, 12.314], [3.707, 2.822, 9.57], [0.05, 9.358, 8.752], [5.053, 3.759, 9.351], [3.65, 9.303, 12.271], [6.779, 0.433, 11.9], [1.526, 7.373, 12.414], [6.69, 4.342, 6.662], [7.545, 0.778, 5.038], [4.416, 7.71, 5.767], [2.776, 3.269, 6.042], [7.905, 1.297, 12.674], [5.593, 3.934, 7.804], [2.401, 5.958, 5.484], [9.656, 5.201, 7.313], [9.346, 6.672, 6.702], [7.88, 2.785, 12.038], [8.824, 0.057, 5.766], [3.72, 5.864, 11.174], [0.412, 7.613, 11.273], [0.762, 8.232, 9.772], [1.202, 10.078, 5.859], [2.55, 5.073, 7.94], [4.798, 6.534, 8.084], [10.007, 6.279, 11.256], [4.799, 5.049, 10.26], [6.364, 1.635, 5.795], [6.145, 2.938, 10.176], [6.475, 1.238, 7.377], [7.694, 3.18, 10.485], [3.366, 1.736, 6.149], [7.773, 1.135, 8.36], [0.888, 9.844, 7.45], [5.052, 8.381, 12.3], [8.456, 7.984, 7.027], [6.737, 3.186, 5.55], [2.851, 4.871, 12.097], [7.467, 10.424, 9.411], [1.851, 8.677, 5.266], [2.484, 10.351, 16.965], [4.578, 2.344, 23.536], [8.651, 4.283, 15.108], [9.516, 1.056, 18.515], [1.114, 6.052, 19.809], [2.827, 1.196, 23.96], [9.774, 10.236, 20.263], [5.907, 8.417, 13.618], [2.824, 10.262, 22.433], [6.33, 10.26, 22.431], [4.737, 4.536, 17.959], [4.577, 3.597, 21.954], [0.98, 7.06, 15.283], [6.33, 8.888, 23.901], [9.828, 8.887, 23.912], [8.088, 8.849, 21.95], [7.633, 1.948, 19.268], [2.825, 6.449, 23.962], [6.554, 7.629, 19.483], [4.578, 0.873, 22.146], [9.825, 5.007, 22.437], [8.077, 6.125, 22.142], [6.328, 1.196, 23.959], [2.455, 7.553, 20.033], [8.424, 3.76, 19.781], [4.577, 7.595, 23.533], [0.813, 2.263, 15.547], [1.069, 8.849, 21.95], [8.08, 3.599, 21.953], [10.07, 7.744, 19.579], [6.349, 4.698, 20.218], [6.193, 10.014, 20.277], [1.076, 0.876, 22.144], [2.824, 5.008, 22.44], [4.576, 6.122, 22.147], [1.116, 9.229, 19.708], [4.578, 2.076, 19.308], [6.329, 3.637, 23.908], [2.923, 10.014, 20.292], [8.079, 0.876, 22.141], [4.332, 7.295, 17.984], [3.318, 5.492, 15.499], [1.076, 3.598, 21.957], [2.823, 8.888, 23.901], [6.327, 6.447, 23.96], [8.079, 2.343, 23.535], [6.327, 5.009, 22.436], [6.009, 0.881, 18.732], [4.578, 8.848, 21.95], [4.472, 10.007, 18.043], [1.176, 0.102, 15.373], [4.382, 8.633, 19.649], [1.224, 5.964, 17.865], [8.166, 4.649, 18.005], [5.987, 3.721, 15.163], [8.079, 7.595, 23.532], [1.326, 2.967, 13.727], [9.823, 3.635, 23.911], [8.191, 8.733, 19.803], [2.66, 7.025, 16.826], [1.074, 7.596, 23.534], [6.282, 1.505, 16.814], [9.824, 6.443, 23.962], [9.827, 10.257, 22.435], [9.827, 1.192, 23.962], [1.075, 6.124, 22.146], [4.504, 3.916, 19.844], [9.853, 5.134, 20.362], [2.754, 4.847, 20.287], [7.616, 2.664, 15.721], [2.827, 3.638, 23.912], [1.076, 2.342, 23.539], [0.746, 4.199, 15.916], [1.806, 8.641, 17.827], [6.316, 9.252, 15.951], [9.597, 5.568, 16.601], [0.935, 0.35, 18.289], [7.681, 1.312, 14.246], [8.006, 9.974, 18.235], [10.036, 2.722, 19.315], [6.877, 5.739, 13.927], [2.612, 1.943, 16.476], [1.632, 5.274, 14.152], [7.54, 6.823, 16.309], [4.166, 3.531, 16.219], [3.187, 8.797, 15.67], [1.617, 8.835, 14.155], [1.979, 2.94, 11.687], [6.37, 6.051, 18.02], [9.48, 1.844, 16.552], [4.575, 6.822, 12.145]]}, "structure_after_r2SCAN": {"cell_angstrom": [10.5, 10.5, 29.0], "elements": "O Si Si O O Si Si O O Si O O Si O O O O O Si O O O O O O O O O Si O O Si O O O Si Si O O O Si O O O Si O O Si O O Si Si Si O Si O O O O Si O O Si Si Si O Si Si O O O O Hf Hf O Hf Hf O O O Hf Hf O O O O O O O O O O Hf O O O Hf Hf Hf O O O O O O Hf O Hf O O O O O O O O O Hf Hf Hf O O O Hf O O O Hf O O Hf Hf Hf O O Hf O O Hf O O Hf O Hf O O Ba Gd O O O O Ba O Gd O Gd O Gd Gd Gd O O", "tags": "1000101111101001001100001010101011101111000010000101110001101010001001101211121122121222121222211212211122211212112222212111111212112122221111221111111111111111111", "positions_angstrom": [[10.237, 0.08, 9.829], [2.773, 7.508, 5.919], [5.548, 6.995, 6.723], [3.584, 1.217, 7.664], [2.545, 0.491, 10.022], [3.217, 6.475, 8.43], [9.748, 4.981, 10.384], [3.391, 1.521, 12.273], [5.034, 0.568, 9.792], [6.274, 10.367, 10.532], [8.348, 2.392, 9.201], [2.497, 7.604, 7.519], [2.806, 0.214, 11.635], [8.548, 8.969, 5.761], [0.393, 4.509, 6.498], [9.819, 8.824, 11.826], [6.854, 7.806, 7.235], [10.115, 5.268, 8.861], [3.727, 1.27, 9.236], [5.814, 8.872, 10.909], [9.142, 8.653, 8.332], [6.147, 5.694, 5.962], [2.276, 0.732, 5.532], [8.913, 0.657, 7.298], [0.006, 3.697, 10.9], [10.33, 0.14, 5.154], [1.212, 10.561, 12.091], [8.212, 4.478, 7.205], [10.202, 10.351, 11.44], [4.796, 1.503, 5.382], [8.111, 4.799, 10.353], [2.027, 4.667, 6.452], [2.934, 6.715, 9.995], [9.275, 0.771, 12.342], [3.694, 2.886, 9.542], [0.05, 9.358, 8.752], [5.052, 3.798, 9.36], [3.539, 9.369, 12.161], [6.688, 0.59, 11.915], [1.467, 7.486, 12.429], [6.69, 4.342, 6.662], [7.545, 0.778, 5.038], [4.416, 7.71, 5.767], [2.776, 3.269, 6.042], [7.834, 1.44, 12.689], [5.593, 3.934, 7.804], [2.401, 5.958, 5.484], [9.656, 5.201, 7.313], [9.346, 6.672, 6.702], [7.942, 2.882, 11.974], [8.824, 0.057, 5.766], [3.757, 5.941, 11.172], [0.381, 7.672, 11.271], [0.768, 8.259, 9.768], [1.202, 10.078, 5.859], [2.55, 5.073, 7.94], [4.798, 6.534, 8.084], [9.993, 6.325, 11.234], [4.816, 5.101, 10.256], [6.364, 1.635, 5.795], [6.14, 2.974, 10.182], [6.475, 1.238, 7.377], [7.695, 3.249, 10.435], [3.366, 1.736, 6.149], [7.773, 1.135, 8.36], [0.888, 9.844, 7.45], [4.965, 8.524, 12.276], [8.456, 7.984, 7.027], [6.737, 3.186, 5.55], [2.857, 4.996, 12.097], [7.456, 10.468, 9.445], [1.851, 8.677, 5.266], [2.47, 10.809, 16.826], [4.498, 3.006, 23.333], [8.722, 4.749, 14.95], [9.443, 1.626, 18.385], [1.047, 6.667, 19.694], [2.747, 1.857, 23.757], [9.704, 10.855, 20.077], [5.813, 8.678, 13.586], [2.745, 10.923, 22.23], [6.251, 10.922, 22.228], [4.647, 5.196, 17.808], [4.498, 4.259, 21.752], [0.842, 7.424, 15.259], [6.25, 9.549, 23.698], [9.748, 9.548, 23.71], [8.009, 9.511, 21.747], [7.57, 2.514, 19.127], [2.746, 7.11, 23.759], [6.54, 8.248, 19.336], [4.498, 1.534, 21.942], [9.746, 5.668, 22.234], [7.998, 6.786, 21.939], [6.249, 1.857, 23.756], [2.373, 8.177, 19.901], [8.358, 4.324, 19.606], [4.498, 8.256, 23.33], [0.788, 2.649, 15.567], [0.99, 9.51, 21.747], [8.0, 4.261, 21.75], [9.988, 8.368, 19.395], [6.273, 5.326, 20.024], [6.098, 10.645, 20.096], [0.997, 1.537, 21.941], [2.744, 5.67, 22.237], [4.496, 6.784, 21.944], [1.045, 9.829, 19.532], [4.536, 2.729, 19.084], [6.249, 4.298, 23.704], [2.85, 10.643, 20.068], [8.0, 1.537, 21.938], [4.285, 7.886, 17.918], [3.303, 5.987, 15.455], [0.997, 4.259, 21.754], [2.744, 9.549, 23.698], [6.248, 7.108, 23.757], [8.0, 3.004, 23.332], [6.248, 5.67, 22.234], [5.942, 1.492, 18.568], [4.499, 9.509, 21.747], [4.452, 10.592, 17.856], [1.121, 0.519, 15.27], [4.308, 9.268, 19.519], [1.209, 6.473, 17.774], [8.037, 5.084, 17.788], [6.025, 4.25, 14.869], [7.999, 8.256, 23.33], [1.233, 3.276, 13.733], [9.744, 4.296, 23.708], [8.138, 9.35, 19.635], [2.684, 7.477, 16.786], [0.994, 8.257, 23.331], [6.148, 2.267, 16.683], [9.745, 7.105, 23.759], [9.748, 10.918, 22.232], [9.748, 1.853, 23.759], [0.995, 6.785, 21.943], [4.428, 4.551, 19.674], [9.752, 5.757, 20.149], [2.694, 5.493, 20.108], [7.609, 3.2, 15.553], [2.748, 4.299, 23.709], [0.997, 3.003, 23.336], [0.76, 4.569, 15.932], [1.755, 9.156, 17.696], [6.347, 9.79, 15.82], [9.647, 6.058, 16.541], [0.852, 0.904, 18.072], [7.581, 1.617, 14.247], [7.913, 10.583, 18.052], [9.972, 3.306, 19.142], [7.06, 6.283, 13.808], [2.653, 2.343, 16.328], [1.623, 5.606, 14.151], [7.621, 7.4, 16.177], [4.313, 3.89, 16.18], [3.137, 9.201, 15.573], [1.51, 9.162, 14.149], [1.906, 3.079, 11.752], [6.337, 6.65, 17.879], [9.388, 2.33, 16.418], [4.593, 6.94, 12.114]]}, "run_times": ["melt and quench of 2 cells with the learned potential PET-MAD, 64 runs (163 atoms): 2,073 to 5,103 s each on 4 vCPUs (AMD EPYC, Intel Xeon).", "r²SCAN relaxation in VASP, 128 runs (163 atoms): 1,079 to 4,768 s each on 16 vCPUs (AMD EPYC, Intel Xeon).", "HSE06 single point in VASP, 4 runs (163 atoms): 1,829 to 2,457 s each on 16 vCPUs (AMD EPYC, Intel Xeon)."]}